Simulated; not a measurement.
{"formula": "Sc(NO3)3", "space_group": "P2_1/c", "property": "band gap under pressure", "method": {"name": "r²SCAN+rVV10, from cells of slightly less and more volume with the shape and atoms relaxed, at 0 K", "program": "dft", "known_error": "In our tests of r²SCAN on nine mostly stiff crystals without moments, the gap's dE/d ln V was on average 1.0 eV from the measured one and its dE/dP 7 meV per GPa, though a soft crystal's error per GPa can be many times that."}, "notes": ["Its molecules, chains or layers are only weakly bound to one another, so the modulus, and any slope per GPa, is rough.", "The remaining notes are on the crystal's structure and ground state.", "The gap in r²SCAN+rVV10 is typically 20 to 30% too narrow, by our tests."], "caution": "Some of these results are doubtful; see the notes after them.", "structure": {"cell": {"a": 10.813, "b": 5.811, "c": 9.256, "beta": 96.69}, "sites": [["Sc", "4e", 0.2305, 0.1823, 0.2285], ["N", "4e", 0.0126, 0.1127, 0.6737], ["N", "4e", 0.2818, 0.7385, 0.2188], ["N", "4e", 0.3913, 0.2153, 1.0116], ["O", "4e", 0.0562, 0.252, 0.0861], ["O", "4e", 0.0828, 0.0674, 0.7886], ["O", "4e", 0.093, 0.5328, 0.8531], ["O", "4e", 0.2112, 0.6646, 0.6188], ["O", "4e", 0.2743, 0.2385, 0.9643], ["O", "4e", 0.3092, 0.5324, 0.2124], ["O", "4e", 0.3249, 0.6395, 0.8238], ["O", "4e", 0.412, 0.1577, 0.1434], ["O", "4e", 0.4714, 0.2528, 0.4339]], "relaxed_in": "r²SCAN+rVV10", "starting_structure": "a guess, made by putting other elements into another crystal's structure, and relaxing or resizing it with learned potentials"}, "values": {"gap_slope_with_pressure_meV_per_GPa": -1.0, "gap_slope_with_log_volume_eV": 0.03, "least_direct_gap_slope_with_log_volume_eV": -0.08, "hydrostatic_bulk_modulus_GPa": 28.2}, "ground_state": {"method": "r²SCAN+rVV10", "program": "dft", "energy_above_hull_meV_per_atom": 0, "band_gap_eV": 3.7, "magnetic_order": "none"}, "notes_on_the_results": {"notes": ["With 2% less and more volume (steps of 0.02 in ln V), and the shape and atoms relaxed, the pressure changes by +0.63 and −0.50 GPa, which is a bulk modulus of 28.2 GPa. Each 1% of volume changes a by 0.38%, b by 0.10% and c by 0.53%, and the angles too.", "The r²SCAN+rVV10 gap changes by −1 meV when squeezed and by 0 meV when stretched, so dE/d ln V is 0.03 eV and dE/dP is −1.0 meV per GPa.", "The least direct gap changes by +1 meV when squeezed and by −2 meV when stretched, so its dE/d ln V is −0.08 eV and its dE/dP is 2.8 meV per GPa.", "A slope of under 1 eV in the volume is within the method's error, so even its sign is unsure."]}, "run_times": {"this_property": ["r²SCAN+rVV10 relaxation in a fixed cell, 9 runs (52 atoms, 72 k-points): from 41 s (4 steps) to 2.4 min (7 steps) on 16 vCPUs, summing to 13 min.", "r²SCAN+rVV10 single point with band energies, 3 runs (52 atoms, 18 k-points, bands at 38 k-points): 19 to 40 s each on 16 vCPUs (Intel Xeon), summing to 84 s.", "Together these used 4.0 vCPU-hours."]}}